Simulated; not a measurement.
{"formula": "ZnSO4", "space_group": "F-43m", "property": "Pockels effect", "method": {"name": "r²SCAN perturbation theory for χ⁽²⁾, the Raman tensors, the Born charges and the vibrations at Γ, in a clamped cell at 0 K and at low optical frequency", "program": "The DFT code, with our own scripts for combining those by Veithen, Gonze and Ghosez's formula", "known_error": "In our tests of χ⁽²⁾, from which the electrons' part follows, on 17 crystals with gaps over 1.5 eV in r²SCAN, a main entry was typically 15% from the one measured with infrared light and at worst 3 times it, in NaNO₂, and small entries were far rougher."}, "notes": ["The electrons' response keeps r²SCAN's own gap, which is about 5.3 eV on its k-mesh, though a mesh can miss the band edges. The electrons' part of r doesn't rest on the vibrations, and is given for its own best directions.", "r²SCAN can make the gap of an oxide of Zn far too narrow and the electrons' response too large, as in our tests it made ZnO's d₃₃ three times what Zu et al. (arXiv:2304.14532) measured.", "The remaining notes are on the crystal's structure and ground state.", "A real form can lie above another if it is made at high pressure or temperature. DFT can also misrank two forms, as r²SCAN puts rutile above anatase, and hcp Co above bcc.", "The gap in r²SCAN is typically 20 to 30% too narrow, by our tests."], "caution": "Some of these results are doubtful; see the notes after them.", "structure": {"cell": {"a": 7.789}, "sites": [["Zn", "4a", 0, 0, 0], ["S", "4c", 0.25, 0.25, 0.25], ["O", "16e", 0.1414, 0.1414, 0.1414]], "relaxed_in": "r²SCAN", "starting_structure": "a calculated one from the Materials Project"}, "values": {"largest_r_pm_per_V": null, "largest_n3r_pm_per_V": null, "largest_n3r_over_the_permittivity_along_the_field_pm_per_V": null, "largest_electrons_part_pm_per_V": 0.06, "refractive_index": 1.412}, "measured": ["Measured on ZnSO4 (Pnma): refractive index 1.658 (298 K).", "Measured on ZnSO4 (zinkosite, Pnma): refractive index 1.669 (at 589 nm).", "Measured on ZnSO4 (zincosite): refractive index 1.669 (at 589 nm, single value)."], "ground_state": {"method": "r²SCAN", "program": "dft", "energy_above_hull_meV_per_atom": 97, "magnetic_order": "none"}, "notes_on_the_results": {"notes": ["No r is given. A vibration at Γ is imaginary, at 123i cm⁻¹, so in r²SCAN the crystal would distort, unless zero-point motion or heat holds it. The ions' response is given only at a minimum. That vibration's kinetic energy is 100% O. Moving the atoms along the vibration at 123i cm⁻¹ would lower the space group to I-4, R3 or Cm, or further, depending on how its components are combined.", "The remaining notes are on the crystal's structure and ground state.", "The crystal lies 97 meV per atom above another structure of this formula, one built by analogy with a form of MgSO₄, in space group Cmcm.", "Another structure of this formula, a measured one (COD 9009831) in space group Pnma, lies 94 meV per atom below the crystal."]}, "run_times": {"this_property": ["r²SCAN DFPT Raman tensors and χ⁽²⁾ with their ground state (6 atoms, 3×3×3 k-mesh, 4×4×4 k-mesh for the density and further k-points of its own for the field's response): 14 s on 16 vCPUs (AMD EPYC).", "r²SCAN DFPT Γ-point phonons, permittivity and Born charges with their ground state (6 atoms, 4×4×4 k-mesh, further k-points of its own for the field's response): 24 s on 4 vCPUs (AMD EPYC).", "Together these used 5.3 vCPU-minutes."]}}